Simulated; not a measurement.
{"formula": "GeAs4Se7", "space_group": "P-3m1", "property": "effective masses", "method": {"name": "r²SCAN+rVV10 without spin–orbit coupling or phonons, as the bare bands' conductivity masses, averaged over each edge's carriers at 300 K", "program": "The DFT code and BoltzTraP2 26.3.1", "known_error": "In our tests against HSE06 with spin–orbit coupling, r²SCAN's mean masses were 8% off for the electrons of 12 semiconductors and 13% off for the holes of nine, which were mostly too light."}, "notes": ["A carrier's mass is the harmonic mean over directions.", "The distance to the next band is the least at one k-point, among the states within 0.1 eV of the edge.", "Coordinates of k are in the reciprocal axes of the conventional cell."], "caution": "The crystal's structure or ground state is in some doubt; see the notes after the results.", "values": {"electron_mass_mₑ": 0.25, "electron_masses_by_direction_mₑ": {"in the ab plane": 0.17, "along c": 2.4}, "electron_density_of_states_mass_mₑ": 0.3, "effective_density_of_conduction_states_at_300_K_per_cm3": 4.2e+18, "conduction_bottom_at": "A", "distance_to_the_next_conduction_band_eV": 0.2, "hole_mass_mₑ": 0.53, "hole_masses_by_direction_mₑ": {"in the ab plane": 0.55, "along c": 0.49}, "hole_density_of_states_mass_mₑ": 2.8, "effective_density_of_valence_states_at_300_K_per_cm3": 1.2e+20, "valence_top_at": "near k = (0.25, 0, 0.09)", "distance_to_the_next_valence_band_eV": 0.13}, "structure": {"cell": {"a": 3.799, "c": 21.96}, "sites": [["Ge", "1a", 0, 0, 0], ["As", "2d", "1/3", "2/3", 0.1562], ["As", "2d", "1/3", "2/3", 0.4207], ["Se", "1b", 0, 0, 0.5], ["Se", "2c", 0, 0, 0.2211], ["Se", "2d", "1/3", "2/3", 0.6451], ["Se", "2d", "1/3", "2/3", 0.9245]], "relaxed_in": "r²SCAN+rVV10", "starting_structure": "a calculated one from the Alexandria database"}, "ground_state": {"method": "r²SCAN+rVV10", "program": "dft", "energy_above_hull_meV_per_atom": 59, "magnetic_order": "none"}, "notes_on_the_results": {"notes": ["The valence band comes within 0.02 eV of its top at A too.", "The remaining notes are on the crystal's structure and ground state.", "At its size, the gap in r²SCAN+rVV10 is typically 20 to 40% too narrow, by our tests, and can be under half the real one."]}, "run_times": {"this_property": ["r²SCAN+rVV10 single point with band energies, 6 runs (12 atoms, 144 k-points): from 9 s (bands at 32 k-points) to 31 s (bands at 264 k-points) on 16 vCPUs (AMD EPYC), summing to 2.1 min.", "r²SCAN+rVV10 single point with band energies (12 atoms, 144 k-points, bands at 1 k-point): 12 s on 4 vCPUs (AMD EPYC).", "BoltzTraP2, band interpolation and Boltzmann transport (12 atoms, 7 bands, 677 irreducible k-points): 35 s on 4 vCPUs (AMD EPYC).", "Together these used 37 vCPU-minutes."]}}